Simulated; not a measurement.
{"formula": "Sn3N4", "space_group": "Fd-3m", "property": "point defect", "of": {"defect": "O on N's site"}, "method": {"name": "DD-RSH-CAM supercell at one k-point, with the atoms held where r²SCAN left them after a search in PBEsol, and corrected for its size", "program": "VASP 6.6.1, with our DFT code for the band gap and the permittivities, and pydefect 0.10.1 for the correction", "known_error": "Seventeen donors' levels were 0.19 eV from measured ones on average, but the six deeper than 0.1 eV were 0.4 off and the worst 1.7."}, "notes": ["Charges from +1 to −1 were calculated, in a supercell of 84 atoms whose images lie 11.1 Å apart. There, at one mean-value k-point, away from Γ, VASP relaxed ten defect structures with PBEsol, and then, with r²SCAN, the best at each charge that the defect held. A relaxation stops, often at its first step in the second functional, once it is predicted to gain under 4 meV more in the first or 8 meV in the second, and that gain is counted. One that runs out of steps may have up to 50 meV left. The size correction (after Kumagai and Oba) uses a static permittivity of 15.4.", "Only the nearest neighbours are listed, so longer bonds may be left out.", "A shallow level's depth isn't the hybrid's own, since the model takes its mass and permittivity from the study in r²SCAN."], "caution": "Some of these results are doubtful; see the notes after them.", "structure": {"origin_choice": 2, "cell": {"a": 9.037}, "sites": [["Sn", "8a", 0.125, 0.125, 0.125], ["Sn", "16d", 0.5, 0.5, 0.5], ["N", "32e", 0.259, 0.259, 0.259]], "relaxed_in": "r²SCAN", "starting_structure": "a calculated one from the Materials Project"}, "values": {"host_band_gap_eV": 1.66, "stable_charges": [1, 0], "transition_levels": [{"charges": "+1/0", "above_valence_band_eV": 1.66, "below_conduction_band_eV": 0.0, "kind": "shallow donor"}]}, "ground_state": {"method": "r²SCAN", "program": "our DFT code", "energy_above_hull_meV_per_atom": 89, "magnetic_order": "none"}, "notes_on_the_results": {"notes": ["VASP then ran DD-RSH-CAM on two of the defect's structures and on the perfect cell, with the atoms held. Those are the states that were stable in r²SCAN or might become so, and the hybrid hasn't tested any other charge. The valence-band top is the perfect cell's highest level, moved by r²SCAN's step from its k-point to the true top, and the gap of 1.7 eV is DD-RSH-CAM's by our DFT code. These values leave out spin–orbit coupling, which hardly changes the ground state's gap. DD-RSH-CAM's share of exact exchange falls from 100% at short range to 14% at long range, which is the inverse of the crystal's electronic permittivity, and is half way between at 0.3 Å.", "As the Fermi level rises through the gap, the defect's charge goes from +1 to 0. (+1/0) is shallow: no deeper state of its electron was found, and a hydrogen-like model with a calculated band mass of 0.13 free-electron masses binds it by under 0.01 eV. No negative state was found to be stable in the gap.", "Counting from the valence-band top, the study from r²SCAN's energies, in HSE06's gap of 1.6 eV, has (+1/0) shallow, under 0.01 eV from the conduction-band bottom by a hydrogen-like model.", "At a charge of +1, it has 4 Sn at 2.13 to 2.27 Å, where N had 4 Sn at 2.10 to 2.18 Å.", "In DD-RSH-CAM some of the charge is in a band at a charge of 0, so that state is left out.", "At a charge of −1 the extra electrons spread widely from each of the search's usual starting structures that settled in PBEsol, whose conduction band lies too low. So four distorted starting structures were relaxed again at a k-point where that band lies 0.99 eV higher. None gave a settled structure with those electrons localised in the gap. A DX centre isn't ruled out.", "These further numbers aren't settled. A state at a charge of 0 isn't counted, since some of the charge is in a band. If it is counted, then by DD-RSH-CAM's own states, at +1 and 0, (+1/0) lies 0.93 eV inside the conduction band. The energy of so spread an electron depends on the cell. At its one k-point, the perfect crystal's lowest empty level lies 1.39 eV above the conduction-band bottom, and the electron gains up to 0.24 eV by exchange with itself.", "The remaining notes are on the crystal's structure and ground state.", "At its size, the gap in r²SCAN is typically 20 to 40% too narrow, by our tests, and can be under half the real one."]}, "run_times": {"this_property": ["Our DFT code, r²SCAN DFPT permittivity and Born charges with their ground state (14 atoms, 5×5×5 k-mesh, 7×7×7 k-mesh for the density and further k-points of its own for the field's response): 28 s on 4 vCPUs (AMD EPYC 9R05).", "Our DFT code, RPA@r²SCAN dielectric matrix at one q-point with its ground state (14 atoms, 4 k-points, 770 empty bands, 150 eV screening cutoff): 9 s on 16 vCPUs (Intel Xeon).", "Our DFT code, DD-RSH-CAM single point (14 atoms, 5×5×5 k-mesh): 25 s on 16 vCPUs (AMD EPYC).", "Our DFT code, DD-RSH-CAM's screened stand-in single point with band energies (14 atoms, 5×5×5 k-mesh, bands at 1 k-point): 39 s on 16 vCPUs (AMD EPYC).", "Our DFT code, HSE06 single point with band energies (14 atoms, 5×5×5 k-mesh, bands at 1 k-point): 50 s on 16 vCPUs (AMD EPYC).", "Our DFT code, r²SCAN single point with band energies (14 atoms, 5×5×5 k-mesh, bands at 4 k-points): 6 s on 4 vCPUs (AMD EPYC).", "Our DFT code, r²SCAN DFPT Γ-point phonons, permittivity and Born charges with their ground state (14 atoms, 5×5×5 k-mesh, 7×7×7 k-mesh for the density and further k-points of its own for the field's response): 85 s on 4 vCPUs (AMD EPYC 9R45).", "pydefect, finite-size charge corrections, 10 runs: 2 to 3 s each on 4 vCPUs, summing to 28 s.", "Its runs, timed or not, include those on the perfect crystal, and the semilocal search for the defect's structures."]}}